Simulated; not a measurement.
{"formula": "Ba3Pt8Au", "space_group": "R3m", "property": "optical response and colour of a metal", "method": {"name": "r²SCAN", "program": "dft", "known_error": "In our tests on 21 metals, its reflectance near 633 nm missed the measured one by 4 percentage points in the median, but by 19 to 28 in copper, TiN and AuAl₂, and in an earlier test by 38 in VN."}, "notes": ["The spectrum is that of independent particles, without local fields or spin–orbit coupling. The free electrons' damping isn't calculated, but taken as 0.1 eV. The transitions between bands are smeared by 0.1 eV, and their lifetimes, which would smooth peaks and dips, are left out.", "A reflectance is a flat surface's at normal incidence, and the colour is that of its mirror reflection in daylight. They and ε are means over polarisations. The film is free-standing and has that mean ε, and the sunlight is AM1.5G. The sphere is far smaller than the wavelength, and a value for a range is a mean over photon energy.", "The lowest plasmon is taken as the first energy at which ε₁ rises through zero with an ε₂ under 2, or under 5 if that zero is sharp. The strongest peak of energy loss can lie far higher. Over 8 eV ε₁ often grazes zero, so the plasmon can be many eV wide, and another zero could have counted. Its energy hasn't been tested against measurement."], "values": {"unscreened_plasma_energy_of_free_electrons_eV": 3.79, "least_unscreened_plasma_energy_over_polarisations_eV": 3.69, "polarisation_of_plasmon_and_onset": "none, as they are those of the mean ε", "lowest_plasmon_eV": 11.64, "interband_onset_eV": null, "reflectance_percent": {"450 nm": 50, "550 nm": 55, "633 nm": 57, "650 nm": 56}, "permittivity_at_633_nm": {"ε1": 1.5, "ε2": 26}, "interband_ε2": {"0.5 eV": 38, "0.75 eV": 29, "1 eV": 19, "1.25 eV": 19, "1.5 eV": 18, "2 eV": 24, "3 eV": 13, "5 eV": 7.5}, "colour_CIELAB": {"L*": 79, "a*": 0, "b*": 5, "C*": 5}, "sunlight_absorbed_by_an_opaque_piece_percent": 46, "daylight_through_a_10_nm_film_percent": 22, "width_of_hyperbolic_range_eV": 0.0, "absorption_of_a_small_sphere_in_water_um2_per_um3": {"400 to 700 nm": 15, "700 to 1350 nm": 5.9}, "mean_interband_ε2_from_800_to_2500_nm": 23}, "structure": {"cell": {"a": 5.559, "c": 27.235}, "sites": [["Ba", "3a", 0, 0, 0], ["Ba", "3a", 0, 0, 0.1279], ["Ba", "3a", 0, 0, 0.5086], ["Pt", "3a", 0, 0, 0.315], ["Pt", "3a", 0, 0, 0.8157], ["Pt", "9b", 0.1661, 0.8339, 0.9011], ["Pt", "9b", 0.1684, 0.8316, 0.3965], ["Au", "3a", 0, 0, 0.6319]], "relaxed_in": "r²SCAN", "starting_structure": "a calculated one from the Alexandria database"}, "ground_state": {"method": "r²SCAN", "program": "dft", "energy_above_hull_meV_per_atom": 69, "magnetic_order": "none"}, "notes_on_the_results": {"notes": ["The free electrons' plasma energy is 3.79 eV (3.8 across c and 3.7 along c). The mean ε₁ first rises through zero at 1.08 eV, but with an ε₂ of 20 that is too damped to count as a plasmon. The lowest zero that is sharp, or has little loss, is the plasmon at 11.64 eV.", "Up to 8 eV, the mean ε₂ of the transitions between bands has a local peak of 26 at 1.9 eV. It is already over 1 at 0.3 eV, the lowest energy that is looked at, so no onset is given. A clear window, in which it stays under 1 just above the plasmon, is looked for only where the plasmon lies under 5 eV.", "The absorption of a small sphere of it in water has no strong, clear peak between 0.5 and 5 eV, but rises to 59 μm² per μm³ by 5 eV. The sphere's plasmon needs ε₁ near −3.5 and a small ε₂.", "From 5.55 eV to 6.16 eV, ε₁ is negative for one polarisation and positive for another, and that is the widest of several such stretches. But to count as hyperbolic it has to be larger in size than ε₂ in both, and no such range is 0.05 eV wide. Within that stretch it comes nearest at 5.88 eV, where ε is −0.21 + 6.0i across c and 0.24 + 6.1i along c."]}, "run_times": {"this_property": ["r²SCAN single point with independent-particle optics (12 atoms, 256 k-points, 223 bands, k·p interpolation between the k-points): 2.5 min on 4 vCPUs (Intel Xeon)."]}}